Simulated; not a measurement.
{"material": "amorphous Si₄₈Al₃₃B₁₉ oxide", "family": "silicate glasses and oxynitrides", "design": {"base": "Si", "second": "B", "second_percent": 19, "third": "Al", "third_percent": 33, "fourth": null, "fourth_percent": 0, "nitrogen": 0}, "nominal_atomic_percent": {"Al": 12.04, "B": 6.93, "O": 63.5, "Si": 17.52}, "method": "One cell of this glass, which learned potentials quenched from the melt and DFT then relaxed. One cell's values scatter about the glass's. Springs kept the hot anions from pairing. So fast a quench leaves more disorder than a real glass has, and the composition may really crystallise or unmix. VASP then calculated the cells in r²SCAN+rVV10 at one k-point, without spin. A cell counts as relaxed if no force is over 0.15 eV/Å. A learned potential proposes how the ions follow a strain or a field, and directions in which it slides are pinned. That can leave one cell's modulus a fifth too high. The moduli are Voigt's averages, an upper bound. Neighbours are counted within 1.32 times the cation's usual distance to its three nearest anions, and their means are over the cations. The mean bond length averages each kind of bond's median. The formation energy is from the elements' crystals and molecules, whose runs had their own cutoff and k-meshes, with no correction. The electrons' responses are plain r²SCAN's. The spectrum is of independent electrons on a finer mesh, with the empty bands raised by HSE06's shift. Tauc's line is fitted where α is 30,000 to 200,000 per cm, and no gap is given where it ends well below the cells' lowest transitions. The index is at 633 nm, from ε∞ in a finite field, with that spectrum's dispersion.", "check_against_measurements": {"summary": "Against measurements on dense films and bulk glasses of oxides and oxynitrides, this method's mean error, and its root-mean-square error in a change, were: density 1% low and 5% (45 cases); Young's modulus 18% low and 21% (29 cases); index 1% high and 3% (34 cases); dielectric constant κ 3% low and 37% (76 cases); Tauc gap 13% low and 23% (31 cases, and 1 with no value). Over amorphous materials of all sorts, they were 1% high and 2% for 50 bond lengths, and 1% high and 13% for 53 coordination numbers. No formation energy or thermal conductivity was compared.", "properties": {"density": {"bar": "met", "least_change_taken_as_resolved": "12%"}, "Young's modulus": {"bar": "missed, with an error in a change of 21% (23% among films), against a bar of 11% and 64% for predicting no change", "least_change_taken_as_resolved": "26%"}, "refractive index": {"bar": "missed, with an error in a change of 4.1% among films, against a bar of 3.5% and 19% for predicting no change", "least_change_taken_as_resolved": "7%"}, "dielectric constant κ": {"bar": "missed, with an error in a change of 37% (45% among films), against a bar of 15% and 90% for predicting no change", "least_change_taken_as_resolved": "57%"}, "Tauc gap": {"bar": "missed, with an error in a change of 23%, against a bar of 9% and 39% for predicting no change", "least_change_taken_as_resolved": "26%"}, "mean bond length": {"bar": "missed, with an error in a change of 2.7% among films, against a bar of 2% and 22% for predicting no change", "least_change_taken_as_resolved": "4%"}, "mean coordination number": {"bar": "missed, with an error in a change of 13% (15% among films), against a bar of 10% and 69% for predicting no change", "least_change_taken_as_resolved": "17%"}}}, "atoms_in_the_cell": {"Al": 11, "B": 7, "O": 61, "Si": 17}, "density_g_per_cm3": 2.422, "youngs_modulus_gpa": 79.091, "mean_coordination": 3.857, "mean_bond_length_angstrom": 1.624, "formation_energy_ev_per_atom": -2.92, "bulk_modulus_gpa": 60.048, "shear_modulus_gpa": 30.884, "failures": [], "structure_from_the_learned_potential": {"cubic_cell_side_angstrom": 10.804, "positions_angstrom": {"Al": [[5.17, 0.855, 10.07], [6.977, 9.114, 9.347], [4.91, 9.507, 4.571], [7.36, 3.434, 2.953], [10.254, 0.529, 5.133], [9.356, 7.302, 2.052], [10.157, 4.76, 2.989], [5.426, 1.813, 5.034], [10.633, 1.902, 10.761], [8.656, 8.364, 5.51], [6.033, 6.071, 2.096]], "B": [[5.294, 4.8, 8.621], [6.643, 10.475, 1.08], [8.42, 10.469, 7.296], [4.598, 0.438, 2.566], [7.228, 8.204, 3.138], [8.359, 6.822, 9.207], [7.532, 6.234, 6.717]], "O": [[1.491, 6.574, 7.818], [2.418, 4.701, 0.882], [1.539, 1.984, 0.865], [0.011, 1.872, 9.065], [0.834, 3.857, 2.829], [10.711, 3.634, 0.436], [2.024, 7.405, 0.947], [9.413, 0.535, 3.638], [8.864, 3.26, 7.932], [9.01, 10.044, 6.124], [3.608, 6.292, 10.01], [3.502, 0.655, 10.477], [7.398, 7.335, 2.004], [5.093, 0.479, 3.861], [3.302, 0.734, 2.319], [8.839, 0.602, 8.137], [7.548, 1.876, 2.305], [5.384, 0.004, 1.534], [0.899, 8.468, 4.204], [8.308, 6.122, 10.331], [4.402, 6.351, 1.663], [4.009, 2.341, 5.866], [1.606, 8.995, 6.742], [3.482, 8.215, 8.284], [6.63, 10.44, 10.492], [8.468, 8.365, 3.729], [7.081, 5.074, 6.186], [8.297, 3.6, 10.701], [10.363, 8.276, 0.996], [10.251, 5.044, 9.365], [1.094, 0.073, 5.014], [7.366, 7.47, 6.284], [5.923, 2.274, 10.706], [10.619, 4.806, 6.793], [6.044, 8.636, 3.573], [5.153, 0.509, 8.396], [1.414, 6.031, 5.219], [5.658, 8.085, 9.678], [7.739, 10.22, 1.816], [6.167, 3.299, 4.332], [1.116, 8.562, 9.496], [6.527, 4.381, 1.559], [9.68, 0.963, 0.987], [5.168, 6.062, 8.063], [1.534, 10.086, 0.821], [4.728, 3.723, 8.016], [10.017, 7.384, 5.871], [10.261, 1.774, 6.316], [8.761, 4.086, 3.622], [6.03, 4.7, 9.769], [3.239, 9.278, 4.483], [2.345, 4.197, 6.934], [8.373, 8.13, 9.074], [6.217, 5.809, 3.79], [10.341, 6.477, 3.425], [4.5, 4.874, 5.628], [6.532, 1.107, 6.155], [5.164, 9.676, 6.241], [7.194, 9.897, 7.717], [9.628, 5.558, 1.419], [8.383, 5.968, 7.914]], "Si": [[1.802, 9.463, 5.147], [3.854, 3.738, 6.618], [9.554, 4.7, 7.962], [5.969, 4.847, 5.002], [5.866, 10.793, 7.101], [3.11, 6.211, 0.734], [9.793, 1.897, 7.822], [1.309, 3.634, 1.332], [0.295, 7.1, 4.729], [1.875, 8.135, 8.09], [8.692, 0.739, 2.235], [6.666, 3.656, 0.028], [1.021, 8.571, 0.355], [4.5, 7.215, 9.018], [2.508, 0.573, 0.889], [9.39, 4.839, 10.763], [1.321, 5.414, 6.716]]}}, "structure_relaxed_by_dft": {"cubic_cell_side_angstrom": 10.778, "positions_angstrom": {"Al": [[5.156, 0.856, 10.053], [6.978, 9.099, 9.324], [4.899, 9.48, 4.562], [7.345, 3.416, 2.95], [10.232, 0.532, 5.119], [9.332, 7.281, 2.068], [10.138, 4.743, 2.99], [5.42, 1.803, 5.014], [10.598, 1.907, 10.726], [8.641, 8.344, 5.493], [6.023, 6.055, 2.086]], "B": [[5.289, 4.788, 8.597], [6.624, 10.433, 1.078], [8.404, 10.446, 7.276], [4.581, 0.427, 2.554], [7.21, 8.186, 3.123], [8.348, 6.816, 9.188], [7.503, 6.224, 6.702]], "O": [[1.492, 6.553, 7.819], [2.424, 4.678, 0.857], [1.525, 1.979, 0.852], [0.016, 1.887, 9.031], [0.846, 3.852, 2.824], [10.679, 3.633, 0.436], [2.009, 7.376, 0.941], [9.407, 0.507, 3.618], [8.817, 3.262, 7.913], [8.997, 10.024, 6.101], [3.607, 6.277, 9.977], [3.488, 0.659, 10.447], [7.375, 7.314, 1.988], [5.084, 0.471, 3.847], [3.289, 0.741, 2.309], [8.82, 0.605, 8.12], [7.52, 1.853, 2.309], [5.357, 10.748, 1.522], [0.876, 8.469, 4.194], [8.291, 6.115, 10.312], [4.394, 6.341, 1.658], [4.003, 2.312, 5.855], [1.595, 8.968, 6.723], [3.478, 8.206, 8.268], [6.625, 10.422, 10.464], [8.461, 8.328, 3.71], [7.057, 5.058, 6.172], [8.28, 3.582, 10.67], [10.325, 8.254, 1.002], [10.231, 5.039, 9.339], [1.106, 0.097, 5.013], [7.347, 7.46, 6.262], [5.892, 2.271, 10.707], [10.586, 4.798, 6.768], [6.035, 8.628, 3.567], [5.148, 0.53, 8.379], [1.436, 6.038, 5.222], [5.664, 8.065, 9.656], [7.72, 10.172, 1.816], [6.149, 3.291, 4.318], [1.104, 8.545, 9.475], [6.521, 4.368, 1.564], [9.645, 0.957, 0.967], [5.167, 6.053, 8.031], [1.526, 10.055, 0.826], [4.715, 3.709, 8.0], [9.997, 7.363, 5.872], [10.214, 1.787, 6.288], [8.745, 4.063, 3.626], [6.021, 4.696, 9.749], [3.228, 9.249, 4.464], [2.33, 4.172, 6.93], [8.383, 8.127, 9.06], [6.197, 5.804, 3.781], [10.327, 6.452, 3.428], [4.474, 4.856, 5.615], [6.535, 1.097, 6.13], [5.134, 9.659, 6.232], [7.176, 9.872, 7.693], [9.598, 5.544, 1.43], [8.354, 5.963, 7.899]], "Si": [[1.797, 9.452, 5.137], [3.838, 3.712, 6.606], [9.522, 4.697, 7.941], [5.946, 4.833, 4.988], [5.852, 10.773, 7.086], [3.104, 6.191, 0.726], [9.76, 1.908, 7.798], [1.31, 3.622, 1.322], [0.301, 7.088, 4.726], [1.87, 8.119, 8.076], [8.671, 0.721, 2.224], [6.65, 3.648, 0.033], [1.006, 8.545, 0.358], [4.501, 7.202, 8.992], [2.491, 0.573, 0.881], [9.367, 4.831, 10.742], [1.321, 5.399, 6.711]]}}, "run_times": ["melt and quench on the learned potential PET-MAD-S 1.6 (with VASP's single points, to correct its pressure), 6 runs (96 to 104 atoms): 3,022 to 6,952 s each on 4 vCPUs (AMD EPYC, Intel Xeon).", "r²SCAN+rVV10 relaxation in VASP, 6 runs (96 to 104 atoms): 202 to 1,063 s each on 16 vCPUs (AMD EPYC, Intel Xeon).", "r²SCAN response to a field in VASP, 4 runs (96 to 104 atoms): 623 to 1,383 s each on 16 vCPUs (AMD EPYC, Intel Xeon).", "r²SCAN+rVV10 force constants in VASP, 4 runs (96 to 104 atoms): 396 to 669 s each on 16 vCPUs (AMD EPYC, Intel Xeon).", "r²SCAN+rVV10 elastic constants in VASP, 6 runs (96 to 104 atoms): 616 to 1,638 s each on 16 vCPUs (AMD EPYC, Intel Xeon).", "HSE06 levels in VASP, 4 runs (96 to 104 atoms): 116 to 195 s each on 16 vCPUs (AMD EPYC, Intel Xeon).", "r²SCAN optical spectrum in VASP, 4 runs (96 to 104 atoms): 351 to 752 s each on 16 vCPUs (AMD EPYC, Intel Xeon).", "r²SCAN response to a field in VASP (again, by damped steps, as the Born charges had missed their sum rule), 3 runs (96 to 104 atoms): 858 to 1,808 s each on 16 vCPUs (AMD EPYC, Intel Xeon)."]}